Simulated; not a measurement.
{"formula": "SrBi2F8", "space_group": "C2/m", "property": "Seebeck coefficient against doping and temperature", "of": {"carriers": "electrons"}, "method": {"name": "Boltzmann equation at a constant relaxation time, on HSE06's bands with spin–orbit coupling, as our own script fitted them to its levels and r²SCAN's", "program": "The DFT code and BoltzTraP2 26.3.1", "known_error": "In our only tests with gaps over 1 eV in r²SCAN, on three oxides and TiCoSb, whose gaps reach 2.2 eV, it fell short of all 14 measured coefficients, typically by a third."}, "notes": ["BoltzTraP2 interpolated the bands from 242 k-points that symmetry leaves distinct, and misses further points near the edges by about 1 meV.", "Each mass is that of one parabolic band with as many electrons and the same conductivity or Seebeck coefficient.", "The values without an axis are for grains of all orientations side by side. In so low a symmetry the axes are the conductivity's principal ones, which are found anew at each doping and temperature.", "While one sign of carrier conducts, the coefficient depends on how the relaxation time changes with energy, and not on its length. The second set of values has scattering in proportion to the density of states, which in doped crystals missed measurements by more, nearly always falling short, and sometimes had the wrong sign.", "Doping only moves the Fermi level in the static crystal's bands, which is crude at 10²¹ per cm³. Phonon drag and polarons are left out, and whether the crystal can be so doped or so heated isn't calculated.", "The remaining notes are on the crystal's structure and ground state.", "Without spin–orbit coupling, the gap in r²SCAN of a compound of Pb, Bi or Po can be far wider than the real one, as it is in PbTe and Bi₂Te₃.", "With spin–orbit coupling a gap in r²SCAN is usually too narrow, so it needn't be nearer the real one than the gap without."], "caution": "Some of these results are doubtful; see the notes after them.", "values": {"net_doping_per_cm3": [1e+18, 1e+19, 1e+20, 1e+21], "seebeck_coefficient_microvolt_per_K": {"300 K": [-731, -533, -335, -141], "600 K": [-784, -586, -387, -188], "900 K": [-808, -610, -411, -211]}, "seebeck_coefficient_with_scattering_by_density_of_states_microvolt_per_K": {"300 K": [-710, -512, -317, -147], "600 K": [-802, -604, -406, -214], "900 K": [-830, -632, -434, -234]}, "seebeck_coefficient_by_axis_microvolt_per_K": {"best conducting": {"300 K": [-753, -555, -357, -165], "600 K": [-803, -604, -406, -205], "900 K": [-820, -621, -422, -220]}, "second": {"300 K": [-693, -494, -295, -87], "600 K": [-730, -531, -332, -127], "900 K": [-762, -563, -365, -166]}, "third": {"300 K": [-744, -546, -348, -151], "600 K": [-790, -592, -394, -193], "900 K": [-816, -617, -419, -218]}}, "conductivity_over_relaxation_time_1e18_per_ohm_m_s": {"300 K": [0.0067, 0.067, 0.66, 6.0], "600 K": [0.0055, 0.055, 0.55, 5.2], "900 K": [0.005, 0.05, 0.5, 4.8]}, "conductivity_over_relaxation_time_by_axis_1e18_per_ohm_m_s": {"best conducting": {"300 K": [0.012, 0.12, 1.2, 11], "600 K": [0.011, 0.11, 1.1, 11], "900 K": [0.011, 0.11, 1.1, 11]}, "second": {"300 K": [0.0072, 0.072, 0.7, 5.2], "600 K": [0.004, 0.04, 0.39, 3.1], "900 K": [0.0028, 0.028, 0.28, 2.3]}, "third": {"300 K": [0.0014, 0.014, 0.14, 1.4], "600 K": [0.0013, 0.013, 0.13, 1.2], "900 K": [0.0012, 0.012, 0.12, 1.1]}}, "fermi_level_above_the_conduction_band_bottom_eV": {"300 K": [-0.16, -0.1, -0.04, 0.03], "600 K": [-0.37, -0.25, -0.13, 0.0], "900 K": [-0.59, -0.42, -0.23, -0.04]}, "conductivity_mass_in_electron_masses": {"300 K": [4.2, 4.2, 4.2, 4.7], "600 K": [5.1, 5.1, 5.1, 5.4], "900 K": [5.7, 5.7, 5.7, 5.9]}, "seebeck_mass_in_electron_masses": {"300 K": [6.3, 6.3, 6.2, 5.6], "600 K": [4.8, 4.8, 4.7, 4.3], "900 K": [3.8, 3.8, 3.8, 3.5]}, "highest_power_factor_over_relaxation_time_1e10_W_per_m_K2_s": {"300 K": 13, "600 K": 18, "900 K": 21}, "doping_at_that_power_factor_per_cm3": {"300 K": 6e+20, "600 K": 1e+21, "900 K": 1e+21}, "seebeck_coefficient_at_that_power_factor_microvolt_per_K": {"300 K": -179, "600 K": -188, "900 K": -211}, "gap_of_these_bands_eV": 5.12}, "structure": {"cell": {"a": 7.116, "b": 10.531, "c": 4.311, "beta": 102.77}, "sites": [["Sr", "2a", 0, 0, 0], ["Bi", "4h", 0, 0.3212, 0.5], ["F", "4g", 0, 0.2397, 0], ["F", "4i", 0.3652, 0, 0.1878], ["F", "8j", 0.1853, 0.134, 0.5737]], "relaxed_in": "r²SCAN", "starting_structure": "a calculated one, made by putting other elements into a structure from the Materials Project or the Crystallography Open Database and relaxing it with the learned potential PET-OMat"}, "ground_state": {"method": "r²SCAN", "program": "dft", "energy_above_hull_meV_per_atom": 29, "magnetic_order": "none"}, "notes_on_the_results": {"notes": ["The bands are r²SCAN's, corrected by a fit to HSE06's own levels at 52 k-points. Near the edges the fit misses a point that is left out of it by about 1 meV, on average.", "The bands have a gap of 5.12 eV, against a gap of 4.26 eV in r²SCAN with spin–orbit coupling.", "Within 0.3 eV of their bottom, the conduction bands have minima at the zone-boundary point k = (0, 0, 0.5) (one valley). Here k is in the reciprocal axes of the conventional cell. Valleys with a barrier of under 15 meV between them count as one.", "The highest power factor is sought among the dopings of 10¹⁷ to 10²¹ per cm³ that give the coefficient the carriers' own sign, and leave the Fermi level within 0.5 eV of the gap. At 600 and 900 K it is still rising at one of those limits."]}, "run_times": {"this_property": ["r²SCAN+SOC single point with band energies, 5 runs (11 atoms, 72 k-points): from 8 s (bands at 11 k-points) to 27 s (bands at 91 k-points) on 16 vCPUs (Intel Xeon), summing to 86 s.", "Gaussian-process model of a hybrid's correction to the bands, 3 runs: 1 s each on 4 vCPUs (Intel Xeon), summing to 3 s.", "HSE06+SOC single point with band energies, 2 runs (11 atoms, 24 k-points, light settings): 48 s (bands at 18 k-points) and 1.9 min (bands at 23 k-points) on 16 vCPUs (Intel Xeon).", "BoltzTraP2, band interpolation and Boltzmann transport (11 atoms, 4 bands, 242 irreducible k-points): 8 s on 4 vCPUs (Intel Xeon).", "BoltzTraP2, band interpolation and search for valleys (11 atoms, 4 bands, 242 irreducible k-points): 3 s on 4 vCPUs (Intel Xeon).", "Together these used 67 vCPU-minutes."]}}